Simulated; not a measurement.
{"formula": "MgPt3Ga3", "space_group": "R-3", "property": "Bader charges", "method": {"name": "r²SCAN, with Bader's analysis of the density", "program": "our DFT code", "known_error": "In our tests on over 100 crystals, our DFT code's and VASP's mean charges of an element differed by 0.01 e in the median, and by about 0.3 e at most, in perchlorates, where our DFT code's match a calculation with all the electrons."}, "notes": ["A Bader charge is not an oxidation state: in a salt it's usually smaller, and in an alloy it also counts how the atoms share the space.", "Our own script averages the atoms' charges, and gives any maximum of the density on a bond between two like atoms of a non-metal or metalloid to those atoms.", "Electrons between the atoms, as in an electride, count as an atom's unless the density has a maximum there.", "The values leave out spin–orbit coupling."], "structure": {"cell": {"a": 6.764, "c": 17.256}, "sites": [["Mg", "6c", 0, 0, 0.1617], ["Pt", "18f", 0.0084, 0.2588, 0.5665], ["Ga", "18f", 0.0191, 0.4078, 0.3811]], "relaxed_in": "r²SCAN", "starting_structure": "a calculated one from the Alexandria database"}, "values": {"mean_charges_e": {"Mg": 1.63, "Pt": -1.17, "Ga": 0.62}, "mean_basin_volumes_Å3": {"Mg": 5.5, "Pt": 22.5, "Ga": 13.6}}, "ground_state": {"method": "r²SCAN", "program": "our DFT code", "energy_above_hull_meV_per_atom": 25, "magnetic_order": "none"}, "run_times": {"this_property": ["Our DFT code, r²SCAN single point with Bader charges (14 atoms, 432 k-points): 19 s on 16 vCPUs (AMD EPYC)."]}}